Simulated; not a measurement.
{"formula": "KNa2TlCl4", "space_group": "P2/m", "property": "refractive index and optical absorption", "method": {"name": "r²SCAN+rVV10 by independent particles, moved to HSE06's gap, without excitons, local fields, phonons or spin–orbit coupling", "program": "dft", "known_error": "In our tests on 54 crystals with direct gaps over 1.2 eV, it missed the refractive index measured below the gap by 3% on average, while Abbe numbers were about a quarter too high, and absorption near the edge was often only half the measured."}, "notes": ["If p, d or f levels of Tl form a band edge, spin–orbit coupling mixes them, which can brighten a weak or forbidden transition, though not one that parity forbids, and can shrink the spread between polarisations.", "The onsets share the error of HSE06's gap. In our tests on ten halides of Tl or Pb, HSE06 without spin–orbit coupling missed the measured gap by 0.3 eV on average, either way.", "In our tests on five halides of Tl or Pb, HSE06's gap with the coupling was 0.4 to 1.0 eV narrower than the measured one.", "Coordinates of k are in the reciprocal axes of the conventional cell.", "The remaining notes are on the crystal's structure and ground state.", "Without spin–orbit coupling, the gap in r²SCAN+rVV10 of a halide of Tl or Pb is typically about 10% too narrow.", "With spin–orbit coupling a gap in r²SCAN+rVV10 is usually too narrow, so it needn't be nearer the real one than the gap without."], "caution": "Some of these results are doubtful; see the notes after them.", "values": {"refractive_index_at_long_wavelengths": 1.74, "electronic_permittivity": 3.04, "refractive_index_at_589_nm": 1.78, "refractive_index_at_589_nm_by_polarisation": {"along b": 1.77, "along a": 1.77, "perpendicular to the ab plane": 1.8}, "birefringence_at_long_wavelengths": 0.026, "birefringence_at_589_nm": 0.028, "abbe_number": 29, "onset_of_direct_absorption_at_1_per_μm_eV": 4.86, "onset_above_band_gap_eV": 0.36, "onset_of_direct_absorption_at_10_per_μm_eV": 5.22, "direct_absorption_at_589_nm_per_μm": 0, "efficiency_of_an_ideal_solar_cell_0.5_μm_thick_by_direct_absorption_percent": 0.0}, "structure": {"cell": {"a": 7.165, "b": 4.131, "c": 7.454, "beta": 108.63}, "sites": [["K", "1a", 0, 0, 0], ["Na", "1f", 0, 0.5, 0.5], ["Na", "1g", 0.5, 0, 0.5], ["Tl", "1e", 0.5, 0.5, 0], ["Cl", "2m", 0.2335, 0, 0.7133], ["Cl", "2n", 0.2566, 0.5, 0.2819]], "relaxed_in": "r²SCAN+rVV10", "starting_structure": "a calculated one from the Alexandria database"}, "ground_state": {"method": "r²SCAN+rVV10", "program": "dft", "energy_above_hull_meV_per_atom": 28, "magnetic_order": "none"}, "notes_on_the_results": {"notes": ["Every transition is moved up by 0.60 eV, which makes the least direct gap 4.83 eV, as in HSE06. The band gap in HSE06 is 4.50 eV, and without phonons nothing is absorbed between the two.", "The transition across r²SCAN+rVV10's least direct gap, at the zone-boundary point k = (0, 0.5, 0), is weak: its Kane energy 2|p|²/m is 0.91 eV, as a mean over polarisations. The first transition at that point whose mean Kane energy is 1 eV or more lies 1.18 eV higher.", "Some polarisation reaches 1 per μm at 4.83 eV, and at 5.19 eV all of them do, a spread of 0.36 eV. The first polarisation lies along b and the last at 4° from c, 90° apart.", "Up to 12 eV, the mean ε₂, smoothed by 0.1 eV, has peaks of 1.7 at 5.6 eV, 3.7 at 7.0 eV and 3.9 at 10.0 eV.", "Spin–orbit coupling, which is left out, narrows the least direct gap by 0.24 eV, and may move the onsets by as much."]}, "run_times": {"this_property": ["HSE06 single point with band energies (8 atoms, 45 k-points, bands at 8 k-points): 13 s on 16 vCPUs (Intel Xeon).", "r²SCAN+rVV10 single point with independent-particle optics (8 atoms, 80 k-points, 73 bands, k·p interpolation between the k-points): 48 s on 4 vCPUs (Intel Xeon).", "r²SCAN+rVV10 single point with independent-particle optics (8 atoms, 80 k-points, 1 k-point for the optics, 20 empty bands): 35 s on 4 vCPUs (Intel Xeon).", "Together these used 9.0 vCPU-minutes."]}}